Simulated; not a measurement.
{"formula": "Bi4Se3S3", "space_group": "Pmc2_1", "property": "point defect", "of": {"defect": "S vacancy", "site": ["S", "2b", 0.5, 0.4456, 0.2738]}, "method": {"name": "DD-RSH-CAM supercell at one k-point, with the atoms held where r²SCAN+rVV10 left them after a search in PBEsol, and corrected for its size", "program": "VASP 6.6.1, with our DFT code for the band gap and the permittivities, and pydefect 0.10.1 for the correction", "known_error": "Seven anion vacancies' levels were 0.2 eV from measured ones on average."}, "notes": ["Charges from +2 to 0 were calculated, in a supercell of 60 atoms whose images lie 11.3 Å apart. There, at one mean-value k-point, away from Γ, VASP relaxed nine defect structures with PBEsol, and then, with r²SCAN+rVV10, the best at each charge that the defect held. A relaxation stops, often at its first step in the second functional, once it is predicted to gain under 4 meV more in the first or 8 meV in the second, and that gain is counted. One that runs out of steps may have up to 50 meV left. The size correction (after Kumagai and Oba) uses a static permittivity of 20 to 107 by axis. Of three sites it is on the one that is lowest at a charge of +2, by 0.25 and 0.25 eV in PBEsol. Its other charges were started only there, and on another site its levels may differ.", "The remaining notes are on the crystal's structure and ground state.", "Without spin–orbit coupling, the gap in r²SCAN+rVV10 of a compound of Pb, Bi or Po can be far wider than the real one, as it is in PbTe and Bi₂Te₃.", "With spin–orbit coupling a gap in r²SCAN+rVV10 is usually too narrow, so it needn't be nearer the real one than the gap without."], "caution": "Some of these results are doubtful; see the notes after them.", "values": {"host_band_gap_eV": 1.61, "stable_charges": [2, 0], "further_charges_may_be_stable": true, "transition_levels": [{"charges": "+2/0", "above_valence_band_eV": 1.36, "below_conduction_band_eV": 0.25}]}, "structure": {"cell": {"a": 4.062, "b": 11.312, "c": 11.572}, "sites": [["Bi", "2a", 0, 0.0877, 0], ["Bi", "2a", 0, 0.2911, 0.3265], ["Bi", "2b", 0.5, 0.2114, 0.6505], ["Bi", "2b", 0.5, 0.4215, 0.9702], ["Se", "2a", 0, 0.0469, 0.7099], ["Se", "2a", 0, 0.3846, 0.5433], ["Se", "2b", 0.5, 0.1177, 0.4337], ["S", "2a", 0, 0.3075, 0.8651], ["S", "2b", 0.5, 0.1991, 0.1063], ["S", "2b", 0.5, 0.4456, 0.2738]], "relaxed_in": "r²SCAN+rVV10", "starting_structure": "a calculated one from the Materials Project"}, "ground_state": {"method": "r²SCAN+rVV10", "program": "our DFT code", "energy_above_hull_meV_per_atom": 11, "magnetic_order": "none"}, "notes_on_the_results": {"notes": ["VASP then ran DD-RSH-CAM on two of the defect's structures and on the perfect cell, with the atoms held. Those are the states that were stable in r²SCAN or might become so, and the hybrid hasn't tested any other charge. The valence-band top is the perfect cell's highest level, moved by r²SCAN's step from its k-point to the true top, and the gap of 1.6 eV is DD-RSH-CAM's by our DFT code. These values leave out spin–orbit coupling, which narrows the ground state's gap by 0.51 eV. DD-RSH-CAM's share of exact exchange falls from 100% at short range to 7% at long range, which is the inverse of the crystal's electronic permittivity, and is half way between at 0.4 Å.", "As the Fermi level rises through the gap, the defect's charge seems to go from +2 to 0. (+2/0) lies 1.36 eV above the valence-band top and 0.25 eV below the conduction-band bottom. It takes more than one electron at once (negative U), and there the charge +1 lies 0.24 eV higher by a hydrogen-like estimate. No negative state was found to be stable in the gap.", "Counting from the valence-band top, the study from r²SCAN+rVV10's energies, in HSE06's gap of 1.7 eV, has (+2/0) at 1.33 eV. That puts (+2/0) 0.35 eV below HSE06's conduction-band bottom.", "At a charge of +2, its 3 nearest Bi (at first 2.74 Å away) move about 0.4 Å outwards. At a charge of 0, its 3 nearest Bi (at first 2.74 Å away) move by up to 0.4 Å outwards and 0.5 Å inwards.", "No run was made at a negative charge, since the search stops where PBEsol shows no level of the defect's own for more electrons, so such a state isn't ruled out.", "The study in r²SCAN has these doubts, which the hybrid hasn't tested. With the Fermi level at the valence-band top, Se on S's site and a distant vacancy of Se together cost 0.6 eV less, so there this vacancy may turn into such a pair. A separate search, for the crystal's doping limits, found this defect lower, with a formation energy at the valence-band top of 2.57 eV at a charge of −1 and 3.66 eV at −2, though perhaps on another site. So a stable charge or a level may be missing or wrong here."]}, "run_times": {"this_property": ["Our DFT code, r²SCAN DFPT permittivity and Born charges with their ground state (20 atoms, 40 k-points, further k-points of its own for the field's response): 3.5 min on 16 vCPUs (AMD EPYC).", "Our DFT code, RPA@r²SCAN dielectric matrix at one q-point with its ground state (20 atoms, 2 k-points, 2,218 empty bands, 100 eV screening cutoff): 2.3 min on 16 vCPUs (AMD EPYC).", "Our DFT code, DD-RSH-CAM single point (20 atoms, 32 k-points): 2.3 min on 32 vCPUs (AMD EPYC).", "Our DFT code, DD-RSH-CAM's screened stand-in single point with band energies (20 atoms, 32 k-points, bands at 3 k-points): 4.4 min on 32 vCPUs (AMD EPYC).", "Our DFT code, r²SCAN single point, 2 runs (20 atoms): 25 s (20 k-points) and 49 s (84 k-points) on 4 vCPUs (AMD EPYC).", "Our DFT code, r²SCAN single point with band energies, 2 runs (20 atoms, 20 k-points): 19 s (bands at 18 k-points) and 28 s (bands at 59 k-points) on 16 vCPUs (AMD EPYC).", "Our DFT code, r²SCAN single point with band energies, 2 runs (20 atoms): 31 s (20 k-points, bands at 7 k-points) and 41 s (63 k-points, bands at 4 k-points) on 4 vCPUs (AMD EPYC).", "Our DFT code, HSE06 single point with band energies (20 atoms, 32 k-points, bands at 3 k-points): 3.5 min on 32 vCPUs (AMD EPYC).", "Our DFT code, r²SCAN DFPT Γ-point phonons, permittivity and Born charges with their ground state (20 atoms, 40 k-points, further k-points of its own for the field's response): 5.7 min on 16 vCPUs (AMD EPYC).", "pydefect, finite-size charge corrections, 8 runs: 3 to 4 s each on 4 vCPUs, summing to 27 s.", "Its runs, timed or not, include those on the perfect crystal, and the semilocal search for the defect's structures."]}}